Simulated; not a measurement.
{"material": "amorphous Zr₅₀Bi₄₀Nb₁₀ oxide", "nominal_atomic_percent": {"Bi": 14.04, "Nb": 3.51, "O": 64.91, "Zr": 17.54}, "how_its_cells_were_made": "The learned potential PET-MAD-S 1.6 cooled 6 melts of about 101 atoms (starting temperature 3600 to 4400 K) at 80 to 97 K/ps, with its pressure corrected to DFT's, to 45% of their starting temperature, and then to 300 K in a few ps. VASP, in r²SCAN+rVV10 without spin, then relaxed each glass's atoms and volume at 0 K. Springs kept the hot anions from pairing. So fast a quench leaves more disorder than a real glass has, and the composition may really crystallise or unmix.", "cell": "Number 1 of 6. One cell's values scatter about the glass's.", "atoms_in_the_cell": {"Bi": 14, "Nb": 4, "O": 65, "Zr": 17}, "structure": {"method": "A learned potential's quench, last relaxed in r²SCAN+rVV10 by our DFT code.", "cubic_cell_side_angstrom": 11.182, "positions_angstrom": {"Bi": [[5.5, 0.02, 5.17], [2.08, 1.45, 4.56], [1.26, 4.23, 6.86], [2.44, 4.9, 2.68], [5.63, 8.02, 2.58], [4.69, 3.83, 7.81], [2.57, 6.53, 9.19], [10.59, 10.41, 2.26], [4.66, 6.26, 5.39], [9.37, 4.59, 2.42], [3.15, 9.07, 6.85], [8.69, 9.28, 5.1], [2.54, 9.17, 3.6], [4.31, 0.66, 1.57]], "Nb": [[7.46, 1.23, 2.46], [3.84, 0.8, 8.6], [10.46, 9.36, 9.66], [8.41, 7.29, 11.04]], "O": [[6.0, 2.18, 3.22], [1.61, 4.5, 8.97], [0.76, 0.68, 3.05], [8.19, 1.86, 9.1], [0.54, 6.91, 2.75], [7.4, 1.28, 6.21], [0.02, 1.6, 5.64], [6.86, 7.07, 5.6], [6.62, 9.56, 8.89], [8.73, 8.42, 6.99], [7.77, 5.65, 0.43], [9.15, 3.69, 4.37], [1.84, 10.79, 5.79], [4.78, 9.62, 1.35], [7.16, 8.47, 0.72], [10.26, 5.22, 8.82], [5.37, 6.1, 1.48], [8.98, 0.97, 3.58], [7.27, 5.33, 3.55], [0.66, 6.34, 6.92], [7.99, 3.11, 1.92], [4.42, 10.8, 7.21], [3.25, 5.05, 6.79], [1.66, 5.96, 11.15], [2.23, 10.89, 8.76], [6.58, 7.15, 9.81], [5.93, 1.01, 8.6], [4.32, 9.26, 4.99], [4.27, 5.32, 9.52], [1.19, 9.35, 1.34], [0.17, 3.86, 1.5], [9.11, 10.68, 9.31], [1.33, 4.95, 4.5], [3.57, 0.18, 3.48], [10.79, 8.79, 4.71], [9.88, 8.69, 0.4], [2.38, 0.47, 0.69], [8.02, 5.92, 7.67], [2.2, 7.73, 5.24], [3.6, 7.52, 2.82], [4.33, 2.21, 9.91], [7.01, 0.87, 0.6], [5.95, 4.62, 6.11], [10.25, 0.94, 1.0], [9.67, 6.3, 5.52], [0.27, 10.79, 10.35], [4.8, 7.51, 7.35], [3.21, 2.13, 7.38], [5.63, 3.58, 0.63], [9.44, 10.96, 6.35], [0.98, 8.33, 10.11], [9.58, 3.38, 10.41], [6.66, 10.83, 3.22], [10.93, 1.42, 8.25], [11.09, 9.19, 7.88], [8.8, 3.54, 6.79], [4.34, 4.55, 3.67], [4.31, 10.74, 10.27], [6.71, 4.05, 9.48], [6.8, 9.87, 6.34], [2.52, 2.71, 2.44], [10.17, 6.19, 0.24], [3.69, 8.25, 10.36], [0.75, 2.43, 10.58], [9.19, 7.75, 9.34]], "Zr": [[2.29, 9.99, 10.66], [6.8, 7.82, 7.6], [7.57, 0.02, 7.86], [5.97, 4.18, 2.57], [10.1, 1.37, 10.05], [9.19, 1.92, 5.44], [5.51, 9.09, 10.55], [9.96, 6.84, 7.55], [5.79, 5.42, 10.82], [8.59, 4.01, 8.69], [0.19, 4.44, 10.51], [0.41, 6.9, 4.79], [7.91, 5.16, 5.55], [6.35, 2.14, 10.29], [0.5, 7.41, 0.83], [0.21, 11.16, 7.0], [0.98, 1.95, 1.33]]}}, "density": {"method": "The volume that VASP's r²SCAN+rVV10 gave after the learned potential's quench.", "known_error": "It was 4% from the measured density (root mean square) in 45 oxide glasses and dense films.", "g_per_cm3": 6.99}, "thermal_conductivity": {"method": "Calculated by the harmonic theory of Allen and Feldman, in r²SCAN+rVV10 without spin, by our plane-wave PAW DFT code. That relaxed the cell's atoms again at its volume, to 0.003 eV/Å, and found its force constants by perturbation theory, at 500 eV and Γ. They were interpolated to 4×4×4 wavevectors, with the long-ranged forces of the Born charges. A mode's diffusivity sums its couplings to the others by the heat flux, and we gave that sum's delta function a Gaussian's standard deviation of 1 meV, which is four spacings of the lower half of the modes. The modes have Bose–Einstein statistics, and the structure is frozen at every temperature. Anharmonicity, the long free paths of sound waves, any electrons' heat and a film's interfaces are left out.", "known_error": "It usually reads low, and it failed its check on films. For about 55 bulk oxide glasses at room temperature, it gave a median 0.8 of the measured value, and 0.65 to 1.1 for eight in ten. About a quarter of those were measured as diffusivities, which we multiplied by our own heat capacities. For 19 oxide and nitride films the median was 0.8 too, but that range was 0.5 to 1.6, and it predicted the changes between one laboratory's films no better than assuming none. In–Zn and In–Ga–Zn oxides read 0.45 to 0.75, and no oxide of Hf or Zr could be checked. Other temperatures are nearly unchecked, and the cold values can be much lower still, as Si₃N₄'s was at 100 K.", "at_300_k_w_per_m_k": 0.737, "along_x_y_and_z_at_300_k_w_per_m_k": [0.737, 0.73, 0.744], "by_temperature_w_per_m_k": {"100 K": 0.345, "150 K": 0.495, "200 K": 0.606, "250 K": 0.683, "300 K": 0.737, "400 K": 0.802, "500 K": 0.837, "600 K": 0.858}}, "dielectric_response": {"method": "Perturbation theory in r²SCAN+rVV10 by our DFT code, on a shifted 2×2×2 mesh, with the ions' part from the harmonic modes at Γ. One soft mode can dominate that part in a cell.", "known_error": "These weren't themselves checked against measurements. In 356 oxide cells both constants were a median 2% above those of a method in VASP, whose static constant erred by about 25% against measured oxides. That one was 1.6 to 1.8 times too high for five of nine films with much La or Zr, and only 0.4 to 0.6 of the four highest measured constants, those of Nb₂O₅, SrTa₂O₆, LaLuO₃ and a bismuth borate.", "electronic_dielectric_constant": 5.17, "static_dielectric_constant": 27.4, "mean_born_charges_e": {"Bi": 4.33, "Nb": 5.9, "O": -2.66, "Zr": 5.23}}, "run_times": ["r²SCAN+rVV10 relaxation, perturbation theory with a field and Allen–Feldman sums in our DFT code (100 atoms): 694 s on 16 vCPUs (AMD EPYC)."]}